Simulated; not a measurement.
{"formula": "Na2Y2UTe6", "space_group": "C2/m", "property": "magnetic ground state among collinear orders", "method": {"name": "r²SCAN+rVV10", "program": "dft", "known_error": "On compounds of Ce, Yb and the actinides in our tests, it told rightly whether a magnet has a net moment or is an antiferromagnet in 29 of 41, and gave moments to 30 of 43 that have no magnetic order. Its competing phases and elements may have used any of our builds. Put on one zero, their energies agreed within 0.13 meV per atom in nine of ten, but about one magnetic run in fifty ended in another state."}, "notes": ["The moments are spins alone, and a site's is that within a sphere whose radius is about 0.4 of its atom's shortest bond.", "A label such as Te1 counts that element's sites, in the structure's order.", "The values with spin–orbit coupling rest on a further run, with no atom moved and the spins started along c. All the others leave it out. A small change in an actinide's spin doesn't show that the coupling matters little.", "A partly filled 5f shell has several states in r²SCAN, and a calculation can end in one that is up to 0.1 eV per atom above the lowest, with another gap and another ranking of the magnetic orders.", "The moments on uranium are the spins alone, without the orbital moment, which opposes the spin and is usually as large or larger. The real moments on uranium, and their order, may be quite different, or they may vanish.", "With moments on an open 5f shell, the gap in r²SCAN+rVV10 was typically one to two thirds of HSE06's in our tests, both without spin–orbit coupling, which may narrow them.", "With spin–orbit coupling a gap in r²SCAN+rVV10 is usually too narrow, so it needn't be nearer the real one than the gap without."], "caution": "Some of these results are doubtful; see the notes after them.", "structure": {"cell": {"a": 7.58, "b": 13.105, "c": 7.863, "beta": 108.71}, "sites": [["Na", "4g", 0, 0.1673, 0], ["Y", "4h", 0, 0.332, 0.5], ["U", "2c", 0, 0, 0.5], ["Te", "4i", 0.2541, 0, 0.2645], ["Te", "8j", 0.2473, 0.1647, 0.738]], "relaxed_in": "r²SCAN+rVV10", "starting_structure": "a calculated one from the Alexandria database"}, "values": {"magnetic_order": "antiferromagnetic", "kind_of_order_is_decided_in_this_method": true, "net_moment_μB_per_formula_unit": 0.0, "site_moments_μB": {"U": [2.16, -2.16], "Te1": [0.04, -0.04]}, "with_spin_orbit": {"sizes_of_spin_moments_μB": {"U": 2.02}}, "without_it_on_the_same_k_points": {"sizes_of_spin_moments_μB": {"U": 2.16}}, "list_of_orders": [{"order": "the ground state's order (spins opposed in half of the U–U pairs at 7.57 Å and all at 7.86 Å)", "energy_meV_per_magnetic_atom": -3.9}, {"order": "spins opposed in half of the U–U pairs at 7.57 Å and none at 7.86 Å", "energy_meV_per_magnetic_atom": -3.7}, {"order": "spins opposed in all of the U–U pairs at 7.57 Å and all at 7.86 Å", "energy_meV_per_magnetic_atom": -3.6}, {"order": "spins opposed in all of the U–U pairs at 7.57 Å and none at 7.86 Å", "energy_meV_per_magnetic_atom": -3.4}, {"order": "parallel spins", "energy_meV_per_magnetic_atom": 0}]}, "ground_state": {"method": "r²SCAN+rVV10", "program": "dft", "energy_above_hull_meV_per_atom": 45}, "notes_on_the_results": {"notes": ["By their coarse meshes of k-points, the list's energies can be several meV off.", "Spins are opposed in 2/3 of the U–U pairs at 7.57 Å and in all at 7.86 Å. The spins form alternating (1 1 −1) layers, 5.7 Å apart. With its spins parallel, the net moment is 2.00 μB per formula unit, which counts the spin outside the spheres too.", "This is the lowest state found from seven collinear starts. The list's distances and energies, per U, are from rougher runs with fewer k-points, on the structure relaxed from parallel spins. With the full k-points, and relaxed only where that promised a gain, this state lies 3.9 meV per U below parallel spins. Relaxing this order promised next to no gain, so its structure is the one to which the parallel start relaxed. The list leaves out further states, from +18.5 up.", "The ground state's band edges weren't searched for again with spin–orbit coupling, so its gap with that may be too wide."]}}